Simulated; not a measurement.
{"formula": "V2Br3Cl3", "space_group": "P1", "property": "relaxed structure and formation energy", "method": {"name": "r²SCAN+U+rVV10 (U = 1 eV on V)", "program": "dft", "known_error": "On oxides and halides with a U in our tests, it missed measured formation enthalpies by 0.03 eV per atom and volumes by 2% on average. Its competing phases and elements may have used any of our builds. Put on one zero, their energies agreed within 0.13 meV per atom in nine of ten, but about one magnetic run in fifty ended in another state."}, "notes": ["A learned potential took the relaxation's first steps, and DFT finished it. No distortion of lower symmetry was looked for, except any that an order of spins or orbitals brings, so the crystal may be unstable against one.", "The hull is built from a list of measured and predicted phases of these elements, in the same method. Most of those were relaxed by a learned potential and then loosely by DFT, which in a few left the potential's cell as it was.", "The energies of the metals with a U, and of O₂, F₂ and Cl₂, each have a shift that is fitted to measured formation enthalpies.", "A label such as V1 counts that element's sites, in the structure's order.", "The formation energy is relative to V's fitted energy, solid Br₂ and Cl₂'s fitted energy.", "Its gap is called direct or indirect in the zone of the magnetic cell, which is twice as large as the crystal's primitive cell and folds its bands.", "In our tests on five chlorides and bromides, the gap in r²SCAN with a U was up to 1.5 eV too narrow.", "r²SCAN+U+rVV10 can choose the wrong magnetic order, or give one to a crystal that really has none.", "With a U, an order of the d orbitals can distort a crystal far more than it really does."], "caution": "Some of these results are doubtful; see the notes after them.", "structure": {"cell": {"a": 6.045, "b": 6.238, "c": 6.357, "alpha": 118.8, "beta": 90.72, "gamma": 90.28}, "sites": [["V", "1a", 0, 0, 0], ["V", "1a", 0.4966, 0.0002, 0.0004], ["Br", "1a", 0.2444, 0.3235, 0.3154], ["Br", "1a", 0.7431, 0.9863, 0.3118], ["Br", "1a", 0.7522, 0.6783, 0.6873], ["Cl", "1a", 0.2468, 0.7055, 0.0035], ["Cl", "1a", 0.254, 0.0124, 0.7125], ["Cl", "1a", 0.7492, 0.2916, 0.9947]], "relaxed_in": "r²SCAN+U+rVV10 (U = 1 eV on V)", "before_relaxation": {"source": "a calculated one from the Open Quantum Materials Database", "space_group": "Pm", "cell": {"a": 6.491, "b": 6.026, "c": 6.544, "beta": 119.2}, "sites": [["V", "2c", 0, 0.2554, 0], ["Br", "1a", 0.0091, 0, 0.6979], ["Br", "1a", 0.3078, 0, 0.3035], ["Br", "1b", 0.687, 0.5, 0.6924], ["Cl", "1a", 0.7227, 0, 0.0051], ["Cl", "1b", 0.2837, 0.5, 0.9971], ["Cl", "1b", 0.9918, 0.5, 0.2806]]}}, "values": {"formation_energy_eV_per_atom": -1.236, "energy_above_hull_meV_per_atom": 37, "band_gap_eV": 1.49, "gap_is_direct": true, "least_direct_gap_eV": 1.49, "density_g_per_cm3": 3.54, "volume_Å3_per_atom": 26.25, "magnetic_order": "antiferromagnetic", "kind_of_order_is_decided_in_this_method": true, "net_moment_μB_per_formula_unit": 0.0, "dimensions_of_bonding": 1, "is_polar": true, "nearest_neighbours_Å": {"V–Cl": 2.36, "V–Br": 2.5}, "neighbours": {"V1 and V2": "3 Cl at 2.36 to 2.43 Å, 3 Br at 2.50 to 2.58 Å and 2 V at 3.00 to 3.04 Å [VCl₃Br₃ octahedron, angles 85 to 96°]", "Br1, Br2 and Br3": "2 V at 2.50 to 2.58 Å (72 to 74° apart)", "Cl1, Cl2 and Cl3": "2 V at 2.36 to 2.43 Å (78 to 79° apart)"}, "lowest_mixture_of_other_formulas": [{"formula": "VBr3", "space_group": "P-1", "share_of_atoms": 0.5, "formation_energy_eV_per_atom": -1.048, "structure_is_by_analogy": true}, {"formula": "VCl3", "space_group": "P-1", "share_of_atoms": 0.5, "formation_energy_eV_per_atom": -1.498, "structure_is_from": "the Materials Project"}], "energy_above_that_mixture_meV_per_atom": 37}, "notes_on_the_results": {"notes": ["The crystal's relaxation began in space group Pm with 8 atoms in the primitive cell, and didn't keep that symmetry.", "Through its 3 Br and 3 Cl, each V shares faces with 2 V.", "The strongest bonds, judged by their lengths, form chains, and the shortest contact between those is Br–Br at 3.72 Å.", "Another structure of this formula, one from OQMD in space group P-62m, lies 7 meV per atom above the crystal.", "Occupations of the d shells' natural orbitals, out of 1 for each spin, with U = 1 eV on V: V2, majority 0.99, 0.97, 0.33, 0.29, 0.14 and minority 0.25, 0.24, 0.10, 0.09, 0.06; V1, majority 0.99, 0.97, 0.34, 0.28, 0.14 and minority 0.26, 0.23, 0.10, 0.09, 0.06.", "The electrons with a U may settle in several states, and this is the lowest that a search found in this cell. The orbitals with a U have less symmetry than the starting structure, and the atoms were free to follow."]}, "run_times": {"relaxation_and_ground_state": ["The learned potential PET-OMat, first guess at the structure, which DFT may not use (8 atoms): 12 s on 4 vCPUs (Intel Xeon).", "r²SCAN+U+rVV10 single point, 5 runs (8 atoms): from 19 s (4×4×4 k-mesh, light settings) to 57 s (48 k-points, spin-polarised) on 4 vCPUs (Intel Xeon), summing to 3.0 min.", "r²SCAN+U+rVV10 single point, 18 runs (spin-polarised): from 12 s (16 atoms, 18 k-points, light settings) to 86 s (16 atoms, 32 k-points, light settings) on 16 vCPUs, summing to 8.2 min.", "r²SCAN+U+rVV10 search for the lowest filling of the orbitals, 3 runs (spin-polarised, light settings): from 2.5 min (16 atoms, 9 k-points) to 6.5 min (8 atoms, 20 k-points) on 4 vCPUs (Intel Xeon), summing to 14 min.", "r²SCAN+U+rVV10 relaxation, 10 runs (spin-polarised): from 25 s (8 atoms, 120 k-points, 2 steps) to 2.5 min (16 atoms, 24 k-points, 9 steps) on 16 vCPUs (Intel Xeon), summing to 12 min.", "r²SCAN+U+rVV10 single point (16 atoms, 32 k-points, spin-polarised, light settings): 3.4 min on 16 vCPUs (Intel Xeon).", "r²SCAN+U+rVV10 single point with band energies, 2 runs (16 atoms, 108 k-points, spin-polarised): 39 s (bands at 37 k-points) and 51 s (bands at 69 k-points) on 16 vCPUs.", "Together these used 7.9 vCPU-hours."]}}